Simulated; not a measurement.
{"formula": "PdPtSi", "space_group": "P-62m", "property": "relaxed structure and formation energy", "method": {"name": "r²SCAN", "program": "our DFT code", "known_error": "On alloys and other crystals with few anions or none in our tests, it missed measured formation enthalpies by 0.05 eV per atom and volumes by 1.5% on average. Its competing phases and elements may have used any of our builds. Put on one zero, their energies agreed within 0.13 meV per atom in nine of ten, but about one magnetic run in fifty ended in another state."}, "notes": ["A learned potential took the relaxation's first steps, and DFT finished it. No distortion of lower symmetry was looked for, except any that an order of spins or orbitals brings, so the crystal may be unstable against one.", "The values with spin–orbit coupling rest on a further run, with no atom moved. All the others leave it out. In our tests on six compounds, our DFT code and VASP differed by 0.01 eV per atom on average in the coupling's effect on the formation energy.", "The hull is built from a list of measured and predicted phases of these elements, in the same method. Most of those were relaxed by a learned potential and then loosely by DFT, which in a few left the potential's cell as it was.", "In our tests the cohesive energies of 22 transition metals missed by 0.4 eV per atom on average, and a compound carries its elements' errors in proportion.", "The states at the Fermi level are averaged over about 0.1 eV.", "A label such as Si1 counts that element's sites, in the structure's order.", "The formation energy is relative to fcc Pd (ferromagnetic in r²SCAN, unlike the real metal; the moments lower that metal by about 10 meV per Pd atom), fcc Pt and diamond Si."], "values": {"formation_energy_eV_per_atom": -0.735, "energy_above_hull_meV_per_atom": 13, "cohesive_energy_eV_per_atom": 5.55, "band_gap_eV": 0.0, "states_at_fermi_level_per_eV_per_atom": 0.18, "unenhanced_sommerfeld_coefficient_mJ_per_K2_per_mol_of_atoms": 0.41, "density_g_per_cm3": 12.66, "volume_Å3_per_atom": 14.41, "magnetic_order": "none", "formation_energy_with_spin_orbit_eV_per_atom": -0.714, "band_gap_with_spin_orbit_eV": 0.0, "states_at_fermi_level_with_spin_orbit_per_eV_per_atom": 0.18, "dimensions_of_bonding": 3, "is_polar": false, "nearest_neighbours_Å": {"Pt–Si": 2.37, "Pd–Si": 2.52}, "neighbours": {"Pd": "5 Si (1 at 2.52 and 4 at 2.69 Å) and 6 Pt (2 at 2.84 and 4 at 2.88 Å)", "Pt": "4 Si (2 at 2.37 and 2 at 2.50 Å), 6 Pd (2 at 2.84 and 4 at 2.88 Å) and 2 Pt at 2.96 Å [distorted cuboctahedron]", "Si1": "6 Pt at 2.50 Å and 3 Pd at 2.52 Å", "Si2": "3 Pt at 2.37 Å and 6 Pd at 2.69 Å"}, "shortest_distances_of_other_pairs_Å": {"Pd–Pd": 3.41, "Si–Si": 3.66}, "lowest_mixture_of_other_formulas": [{"formula": "Pd2Si", "space_group": "P-62m", "share_of_atoms": 0.5, "formation_energy_eV_per_atom": -0.683, "structure_is_from": "the Materials Project"}, {"formula": "Pt2Si", "space_group": "I4/mmm", "share_of_atoms": 0.5, "formation_energy_eV_per_atom": -0.769, "structure_is_from": "the Materials Project"}], "energy_above_that_mixture_meV_per_atom": -9}, "structure": {"cell": {"a": 6.395, "c": 3.661}, "sites": [["Pd", "3f", 0.3936, 0, 0], ["Pt", "3g", 0.7332, 0, 0.5], ["Si", "1a", 0, 0, 0], ["Si", "2d", "1/3", "2/3", 0.5]], "relaxed_in": "r²SCAN", "before_relaxation": {"source": "a guess, made by putting other elements into another crystal's structure, and relaxing or resizing it with learned potentials", "space_group": "P-62m", "cell": {"a": 6.406, "c": 3.668}, "sites": [["Pd", "3f", 0.3964, 0, 0], ["Pt", "3g", 0.7347, 0, 0.5], ["Si", "1a", 0, 0, 0], ["Si", "2d", "1/3", "2/3", 0.5]]}}, "notes_on_the_results": {"notes": ["The crystal lies 13 meV per atom above another structure of this formula, one built by analogy with a form of ScPtSi, in space group Pnma. That structure has a formation energy of −0.748 eV per atom and 14.5 Å³ per atom, and is listed with 12 atoms in its primitive cell. On its own mesh of k-points, that structure's gap is zero in r²SCAN.", "The relaxed crystal is itself among the listed phases, one built by analogy with a form of NiPdSi.", "No lower state came from starting with parallel spins.", "Its electrons could fill whole bands, but these overlap the next by at least 1.36 eV."]}, "run_times": {"relaxation_and_ground_state": ["The learned potential PET-MAD, first guess at the structure, which DFT may not use (9 atoms): 10 s on 4 vCPUs (AMD EPYC).", "Our DFT code, r²SCAN single point, 5 runs (9 atoms): from 10 s (360 k-points, light settings) to 20 s (896 k-points) on 4 vCPUs (AMD EPYC), summing to 74 s.", "Our DFT code, r²SCAN relaxation (9 atoms, 360 k-points, 5 steps): 17 s on 4 vCPUs (AMD EPYC).", "Our DFT code, r²SCAN relaxation (9 atoms, 896 k-points, 5 steps): 14 s on 16 vCPUs (AMD EPYC).", "Our DFT code, r²SCAN single point with band energies (9 atoms, 396 k-points, bands at 180 k-points): 12 s on 16 vCPUs (AMD EPYC).", "Our DFT code, r²SCAN single point with density of states (9 atoms, 200 k-points, 1,600-point k-mesh for the density of states): 19 s on 4 vCPUs (AMD EPYC).", "Our DFT code, r²SCAN+SOC single point with density of states (9 atoms, 200 k-points, 1,600-point k-mesh for the density of states): 20 s on 16 vCPUs (AMD EPYC).", "Together these used 20 vCPU-minutes."]}}